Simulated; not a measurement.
{"material": "amorphous C₇₀Si₂₀H₁₀ at 2.656 g/cm³", "family": "covalent amorphous films", "design": {"base": "C", "second": "H", "second_percent": 10, "third": "Si", "third_percent": 20, "fourth": null, "fourth_percent": 0, "packing": 95}, "nominal_atomic_percent": {"C": 70.0, "H": 10.0, "Si": 20.0}, "method": "One cell of this glass, which learned potentials quenched from the melt and DFT then relaxed. One cell's values scatter about the glass's. Springs hindered gas molecules from forming while it was hot, and where there is Si they also hinder any O from bonding to C or H. The density is an input. So fast a quench leaves far more dangling bonds than a real film has, and the composition may really crystallise or unmix. VASP then calculated the cells in r²SCAN+rVV10 at one k-point, without spin. A cell counts as relaxed if no force is over 0.15 eV/Å. A learned potential proposes how the ions follow a strain or a field, and directions in which it slides are pinned. That can leave one cell's modulus a fifth too high. The moduli are Voigt's averages, an upper bound. Neighbours are counted within 0.4 Å of the sum of their covalent radii but not across four-membered rings, and their means are over the atoms other than hydrogen. The mean bond length averages each kind of bond's median, and leaves out bonds to hydrogen. The formation energy is from the elements' crystals and molecules, whose runs had their own cutoff and k-meshes, with no correction. The electrons' responses are plain r²SCAN's. The spectrum is of independent electrons on a finer mesh, with the empty bands raised by HSE06's shift. The index is at 633 nm, from ε∞ in a finite field, with that spectrum's dispersion. A defect's absorption can pull a cell's index below √ε∞.", "check_against_measurements": {"summary": "Against measurements on deposited films, at their measured densities, this method's mean error, and its root-mean-square error in a change, were: Young's modulus 15% high and 31% (9 cases, and 4 with no value); index 31% high and 76% (10 cases, and 7 with no value); dielectric constant κ 4% low and 23% (13 cases, and 1 with no value). Over amorphous materials of all sorts, they were 1% high and 2% for 50 bond lengths, and 1% high and 13% for 53 coordination numbers. The index did no better than predicting no change. No formation energy or thermal conductivity was compared.", "properties": {"Young's modulus": {"bar": "missed, with an error in a change of 31%, against a bar of 22% and 143% for predicting no change", "least_change_taken_as_resolved": "37%"}, "dielectric constant κ": {"bar": "missed, with an error in a change of 23%, against a bar of 15% and 40% for predicting no change", "least_change_taken_as_resolved": "27%"}, "mean bond length": {"bar": "missed, with an error in a change of 2.7% among films, against a bar of 2% and 22% for predicting no change", "least_change_taken_as_resolved": "4%"}, "mean coordination number": {"bar": "missed, with an error in a change of 13% (15% among films), against a bar of 10% and 69% for predicting no change", "least_change_taken_as_resolved": "17%"}}, "failed": {"refractive index": "an error in a change of 76%, against a bar of 3.5% and 18% for predicting no change"}}, "atoms_in_the_cell": {"C": 78, "H": 12, "Si": 22}, "density_g_per_cm3": 2.656, "youngs_modulus_gpa": 267.941, "mean_coordination": 3.56, "mean_bond_length_angstrom": 1.688, "formation_energy_ev_per_atom": 0.457, "pressure_gpa": 7.98, "bulk_modulus_gpa": 185.395, "shear_modulus_gpa": 106.399, "hse06_gap_between_levels_at_gamma_ev": 0.589, "failures": ["It gave no response to a field. Its gap in r²SCAN is under 0.25 eV, which is too narrow for a finite field."], "structure_from_the_learned_potential": {"cubic_cell_side_angstrom": 9.931, "positions_angstrom": {"C": [[8.512, 8.165, 2.043], [0.404, 6.39, 2.357], [1.253, 5.695, 3.227], [7.095, 4.401, 2.935], [3.446, 8.367, 0.443], [9.291, 2.535, 5.125], [2.116, 4.592, 2.993], [6.66, 7.34, 8.746], [4.726, 2.037, 5.921], [3.473, 3.139, 8.7], [4.774, 3.69, 8.061], [2.326, 0.84, 8.268], [3.256, 9.612, 1.326], [9.896, 6.454, 5.248], [9.643, 6.532, 6.628], [6.103, 7.07, 2.758], [8.005, 4.251, 6.989], [7.989, 2.149, 1.091], [8.948, 0.25, 7.974], [2.191, 3.802, 4.182], [1.635, 4.538, 5.275], [7.712, 7.818, 9.591], [1.618, 2.506, 0.516], [4.386, 0.509, 5.671], [2.452, 6.6, 5.225], [3.996, 9.482, 6.868], [6.8, 4.322, 1.592], [9.065, 7.147, 4.322], [1.953, 9.209, 3.802], [1.226, 5.885, 4.75], [6.693, 5.239, 5.122], [2.295, 2.346, 3.958], [7.504, 9.043, 2.845], [6.588, 6.736, 1.487], [5.718, 9.921, 5.106], [8.937, 2.751, 8.593], [6.126, 8.469, 4.954], [7.779, 4.473, 5.627], [8.216, 3.731, 3.41], [1.851, 2.752, 6.791], [1.599, 4.145, 6.623], [5.179, 9.905, 0.044], [7.323, 3.396, 0.634], [5.33, 7.532, 8.978], [3.966, 8.122, 6.326], [8.899, 0.637, 6.647], [7.202, 6.48, 7.656], [0.633, 7.126, 8.88], [8.921, 9.692, 5.432], [6.281, 5.163, 3.81], [2.59, 9.521, 7.5], [5.065, 7.518, 5.589], [8.564, 3.71, 4.732], [5.386, 2.469, 7.259], [5.684, 2.273, 4.754], [6.513, 8.148, 3.512], [7.562, 5.056, 8.137], [4.655, 5.494, 1.789], [8.861, 2.027, 6.346], [3.152, 8.301, 3.352], [0.607, 6.14, 7.719], [9.307, 7.222, 2.936], [5.971, 5.411, 0.984], [6.452, 1.006, 4.622], [1.714, 8.708, 6.617], [9.018, 1.356, 8.957], [7.65, 7.501, 0.989], [8.593, 1.111, 0.426], [4.782, 8.547, 9.815], [8.6, 3.024, 7.31], [1.354, 4.956, 7.771], [2.577, 2.261, 7.829], [5.14, 5.984, 3.172], [4.516, 5.045, 7.284], [8.427, 7.294, 7.05], [2.609, 7.69, 6.095], [3.96, 9.433, 2.702], [4.178, 0.693, 0.67]], "H": [[5.02, 9.289, 2.558], [6.073, 0.386, 9.525], [5.372, 1.646, 7.974], [3.756, 4.848, 6.523], [6.434, 2.647, 7.046], [6.287, 3.137, 4.933], [3.095, 0.711, 9.051], [5.136, 2.474, 3.818], [3.842, 2.643, 5.778], [4.788, 9.624, 7.606], [6.961, 9.626, 2.081], [2.742, 7.661, 2.546]], "Si": [[3.287, 6.444, 0.715], [9.537, 9.462, 1.001], [3.528, 2.373, 0.471], [0.848, 9.51, 5.244], [2.334, 8.057, 8.74], [9.119, 8.369, 8.545], [0.932, 1.073, 9.488], [8.099, 0.549, 3.964], [1.091, 1.85, 5.342], [1.502, 9.874, 2.109], [3.908, 6.452, 8.386], [8.908, 2.236, 2.674], [8.812, 4.376, 9.547], [3.257, 0.65, 4.08], [7.985, 8.137, 5.472], [3.389, 4.209, 1.73], [3.952, 6.882, 4.267], [1.233, 2.196, 2.324], [0.704, 5.999, 0.526], [5.829, 6.076, 6.439], [2.03, 4.219, 9.47], [6.195, 4.31, 9.266]]}}, "structure_relaxed_by_dft": {"cubic_cell_side_angstrom": 9.931, "positions_angstrom": {"C": [[8.49, 8.143, 2.05], [0.45, 6.444, 2.382], [1.268, 5.747, 3.262], [7.038, 4.382, 2.952], [3.503, 8.457, 0.43], [9.26, 2.526, 5.129], [2.13, 4.631, 3.014], [6.673, 7.355, 8.754], [4.685, 2.037, 5.913], [3.378, 3.128, 8.692], [4.682, 3.681, 8.064], [2.293, 0.827, 8.284], [3.271, 9.662, 1.32], [9.886, 6.452, 5.267], [9.617, 6.508, 6.624], [6.093, 7.028, 2.773], [7.931, 4.235, 7.0], [7.939, 2.111, 1.089], [8.898, 0.19, 7.931], [2.144, 3.797, 4.15], [1.56, 4.507, 5.264], [7.73, 7.785, 9.609], [1.522, 2.491, 0.518], [4.353, 0.516, 5.662], [2.447, 6.605, 5.244], [3.968, 9.502, 6.86], [6.713, 4.278, 1.606], [9.016, 7.109, 4.321], [1.96, 9.214, 3.795], [1.219, 5.881, 4.775], [6.647, 5.231, 5.133], [2.237, 2.329, 3.902], [7.478, 9.02, 2.827], [6.615, 6.657, 1.498], [5.699, 9.917, 5.116], [8.751, 2.665, 8.581], [6.092, 8.46, 4.954], [7.748, 4.489, 5.629], [8.165, 3.715, 3.426], [1.793, 2.701, 6.762], [1.518, 4.095, 6.595], [5.208, 0.088, 0.035], [7.204, 3.335, 0.65], [5.35, 7.617, 8.978], [3.951, 8.147, 6.306], [8.865, 0.594, 6.621], [7.171, 6.46, 7.675], [0.674, 7.136, 8.856], [8.91, 9.653, 5.41], [6.223, 5.144, 3.82], [2.572, 9.518, 7.52], [5.041, 7.534, 5.595], [8.528, 3.721, 4.742], [5.297, 2.457, 7.274], [5.669, 2.267, 4.761], [6.463, 8.127, 3.5], [7.497, 5.031, 8.144], [4.593, 5.528, 1.786], [8.796, 1.999, 6.322], [3.181, 8.322, 3.333], [0.595, 6.119, 7.726], [9.284, 7.21, 2.953], [5.906, 5.391, 0.983], [6.441, 1.0, 4.642], [1.684, 8.708, 6.608], [8.94, 1.285, 8.937], [7.662, 7.444, 0.998], [8.54, 1.056, 0.413], [4.836, 8.667, 9.778], [8.469, 2.966, 7.29], [1.251, 4.899, 7.771], [2.509, 2.229, 7.816], [5.1, 5.97, 3.186], [4.447, 5.062, 7.328], [8.387, 7.237, 7.059], [2.585, 7.687, 6.107], [3.967, 9.467, 2.687], [4.171, 0.765, 0.676]], "H": [[5.034, 9.346, 2.553], [6.1, 0.538, 9.547], [5.221, 1.627, 7.983], [3.634, 4.976, 6.591], [6.36, 2.597, 7.112], [6.269, 3.134, 4.943], [3.043, 0.707, 9.078], [5.123, 2.459, 3.814], [3.806, 2.65, 5.742], [4.786, 9.62, 7.578], [6.927, 9.609, 2.071], [2.771, 7.674, 2.515]], "Si": [[3.325, 6.649, 0.81], [9.524, 9.434, 1.014], [3.44, 2.39, 0.461], [0.831, 9.48, 5.223], [2.357, 8.093, 8.75], [9.118, 8.319, 8.53], [0.875, 1.034, 9.485], [8.066, 0.515, 3.939], [1.056, 1.818, 5.294], [1.495, 9.826, 2.097], [3.932, 6.45, 8.496], [8.838, 2.224, 2.672], [8.737, 4.252, 9.586], [3.234, 0.662, 4.066], [7.962, 8.109, 5.481], [3.309, 4.245, 1.678], [3.921, 6.895, 4.257], [1.145, 2.122, 2.311], [1.024, 6.181, 0.609], [5.773, 6.052, 6.46], [1.866, 4.155, 9.47], [6.115, 4.272, 9.28]]}}, "run_times": ["melt and quenches on learned NEPs in LAMMPS, and an anneal on PET-MAD-S 1.6, 6 runs (104 to 112 atoms): 7,320 to 7,981 s each on 4 vCPUs (AMD EPYC).", "r²SCAN+rVV10 relaxation in VASP, 4 runs (104 to 112 atoms): 410 to 1,098 s each on 16 vCPUs (AMD EPYC).", "r²SCAN response to a field in VASP, 2 runs (104 to 112 atoms): 1,088 to 2,202 s each on 16 vCPUs (AMD EPYC).", "r²SCAN+rVV10 force constants in VASP, with no result: 397 s on 16 vCPUs (AMD EPYC).", "r²SCAN+rVV10 elastic constants in VASP, 4 runs (104 to 112 atoms): 612 to 746 s each on 16 vCPUs (AMD EPYC, Intel Xeon).", "HSE06 levels in VASP, 3 runs (104 to 112 atoms): 78 to 92 s each on 16 vCPUs (AMD EPYC).", "r²SCAN optical spectrum in VASP, 3 runs (104 to 112 atoms): 267 to 451 s each on 16 vCPUs (AMD EPYC, Intel Xeon).", "r²SCAN+rVV10 force constants in VASP (112 atoms): 709 s on 16 vCPUs (AMD EPYC).", "r²SCAN response to a field in VASP, with no result: 67 s on 16 vCPUs (AMD EPYC)."]}